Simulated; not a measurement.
{"formula": "InAs", "space_group": "F-43m", "property": "the band gap in LAK, TASK, mTASK or HLE17, semilocal stand-ins for a hybrid", "method": {"name": "a meta-GGA made for gaps, starting from the crystal as relaxed in r²SCAN+rVV10", "program": "VASP 6.6.1", "settings": {"functional": "mTASK"}, "run_in": "mTASK", "in_general": "Each meta-GGA is self-consistent on the ground state's structure and magnetic order, without spin–orbit coupling. In our tests against measured gaps, mean errors for s–p semiconductors and wide-gap insulators were: TASK +0.1 and −0.5 eV, mTASK +0.4 and +0.5, LAK −0.2 and −2.4, HLE17 −0.3 and −1.7, and r²SCAN −0.6 and −2.5. All were low for oxides with empty d shells, and TASK averaged −0.7 in oxides and fluorides. VASP gives the levels, and our own scripts find the band edges. Any check in GPAW calls Libxc through a wrapper of our own for LAK and HLE17, and makes some of its PAW files afresh."}, "values": {"band_gap_in_mTASK_in_eV": 0.98, "excess_of_the_least_direct_gap_over_the_band_gap_in_mTASK_in_eV": 0}, "structure": {"cell": {"a": 6.083}, "sites": [["In", "4a", 0, 0, 0], ["As", "4c", 0.25, 0.25, 0.25]], "relaxed_in": "r²SCAN+rVV10", "starting_structure": "a measured one from the Crystallography Open Database"}, "notes_on_the_results": {"notes": ["Band gap in mTASK, by VASP, on the structure that r²SCAN+rVV10 gave: 0.98 eV, direct, at Γ.", "Band gap in r²SCAN+rVV10 itself, by our DFT code in the ground state: 0.13 eV, direct, at Γ."]}, "run_times": {"this_calculation": ["VASP, mTASK ground state and band-edge search (2 atoms, 7×7×7 k-mesh): 59 s on 16 vCPUs (AMD EPYC)."]}}